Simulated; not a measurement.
{"formula": "Na5SbS4Br2", "space_group": "Amm2", "property": "band gap", "method": {"name": "HSE06, without phonons or spin–orbit coupling, but for the values that name the coupling", "program": "dft", "known_error": "In our tests on 150 semiconductors to which it gave 1 to 4 eV, HSE06 missed the measured gap by 0.3 eV on average, and was up to about 1 eV too narrow in ionic ones."}, "notes": ["The change that spin–orbit coupling makes to the gap is from HSE06 made self-consistent with it.", "Coordinates of k are in the reciprocal axes of the conventional cell."], "values": {"band_gap_eV": 3.37, "gap_type": "indirect", "valence_top_at": "zone-boundary point k = (0.5, 1, 0)", "conduction_bottom_at": "Γ", "least_direct_gap_eV": 3.52, "least_direct_gap_at": "zone-boundary point k = (0, 1, 0)", "band_gap_with_spin_orbit_eV": 3.37, "least_direct_gap_with_spin_orbit_eV": 3.52}, "structure": {"cell": {"a": 8.341, "b": 11.094, "c": 6.887}, "sites": [["Na", "2a", 0, 0, 0], ["Na", "8f", 0.2625, 0.1918, 0.481], ["Sb", "2b", 0.5, 0, 0.0018], ["S", "4c", 0.2761, 0, 0.2065], ["S", "4e", 0.5, 0.1694, 0.7974], ["Br", "4d", 0, 0.1904, 0.7418]], "relaxed_in": "r²SCAN+rVV10", "starting_structure": "a calculated one from the Alexandria database"}, "ground_state": {"method": "r²SCAN+rVV10", "program": "dft", "energy_above_hull_meV_per_atom": 37, "band_gap_eV": 2.62, "band_gap_with_spin_orbit_eV": 2.63, "magnetic_order": "none"}, "run_times": {"this_property": ["HSE06 single point with band energies, 2 runs (12 atoms): 6 s (16 k-points, bands at 1 k-point) and 16 s (36 k-points, bands at 4 k-points) on 16 vCPUs (AMD EPYC).", "HSE06+SOC single point with band energies (12 atoms, 16 k-points, bands at 1 k-point): 54 s on 16 vCPUs (Intel Xeon).", "Together these used 20 vCPU-minutes."]}}